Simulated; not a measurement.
{"formula": "Ti2RhPt", "space_group": "C2/m", "property": "orbital make-up of the electronic states", "method": {"name": "r²SCAN, with Löwdin's projections of the states", "program": "our DFT code", "known_error": "In our tests on 61 crystals, our DFT code and VASP agreed within 0.05 eV on a centre and 1 point on a share nine times in ten, but another choice of orbitals often changes a share by 10 to 60% of itself, and typically moves a centre by 0.1 eV, or by 0.3 for an early metal's d and 0.7 for a metal's p."}, "notes": ["Our DFT code projects the states on free atoms' orbitals, made orthogonal by Löwdin's method, and our own script averages over energy, so counts and shares are approximate.", "A shell's centre is the mean energy of the middle 80% of its filled states, over all its element's atoms, and its marks are the means around their 10% and 90% points. Its count includes its share of the bonds, so a formally empty shell has one too.", "Energies are from the Fermi level, and states are counted down to −12 eV, or −17 for Ti 3d. A shell may have gaps between its marks, so its centre is a mean and needn't be a level. Weight in a distant band can pull a mark far out, and the centre too.", "Densities of states are of both spins, and are converged to about 5%, except beside narrow peaks and in dips. Those at the Fermi level are averaged over about 0.1 eV, so beside a steep edge they take in its tail.", "The rest of the states lies in shells that aren't named, such as most elements' outer s, or in no orbital, as between the atoms. Most metals' empty p shells aren't projected on, so their neighbours' counts and shares take in part of that weight.", "These states are calculated without spin–orbit coupling, which would split Pt 5d.", "The remaining notes are on the crystal's structure and ground state.", "r²SCAN can give a metal moments that are too large, or that the real one lacks, and can choose the wrong order."], "structure": {"cell": {"a": 9.328, "b": 5.718, "c": 4.663, "beta": 104.27}, "sites": [["Ti", "8j", 0.1251, 0.2483, 0.2514], ["Rh", "4i", 0.1245, 0, 0.7532], ["Pt", "4i", 0.3748, 0, 0.2495]], "relaxed_in": "r²SCAN", "starting_structure": "a calculated one from the Alexandria database"}, "values": {"filled_shells": {"Ti 3d": {"electrons_per_atom": 2.8, "centre_eV": -2.19, "lower_mark_eV": -5.1, "upper_mark_eV": -0.2}, "Rh 4d": {"electrons_per_atom": 8.3, "centre_eV": -3.04, "lower_mark_eV": -4.9, "upper_mark_eV": -1.6}, "Pt 5d": {"electrons_per_atom": 8.9, "centre_eV": -4.29, "lower_mark_eV": -5.5, "upper_mark_eV": -2.2}}, "states_at_the_fermi_level_per_eV_per_atom": 0.77, "mean_states_per_eV_per_atom_in_ranges_from_the_fermi_level": {"−1.5 to 0 eV": 0.73, "−0.3 to 0 eV": 0.86, "0 to 0.3 eV": 0.72, "0 to 1.5 eV": 1.08}, "shares_at_the_fermi_level_percent": {"Ti 3d": 69, "Rh 4d": 10, "Pt 5d": 6, "the rest": 15}, "states_at_the_fermi_level_per_eV_per_atom_of_its_element": {"Ti 3d": 1.06, "Rh 4d": 0.32, "Pt 5d": 0.19}}, "ground_state": {"method": "r²SCAN", "program": "our DFT code", "energy_above_hull_meV_per_atom": 25, "magnetic_order": "antiferromagnetic"}, "notes_on_the_results": {"notes": ["Within 1.5 eV of the Fermi level the density of states, per eV and atom and averaged over about 0.1 eV, is highest (1.69) at +1.40 eV. Within 1.5 eV of the Fermi level it is lowest (0.58) at −1.10 eV."]}, "run_times": {"this_property": ["Our DFT code, r²SCAN single point with density of states (16 atoms, 8×8×8 k-mesh, 14×14×14 k-mesh for the density of states, spin-polarised): 5.0 min on 16 vCPUs (AMD EPYC)."]}}